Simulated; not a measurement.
{"formula": "Y2S3", "space_group": "C2/m", "property": "band gap", "method": {"name": "HSE06, without phonons or spin–orbit coupling, but for the values that name the coupling", "program": "dft", "known_error": "In our tests on 150 semiconductors to which it gave 1 to 4 eV, HSE06 missed the measured gap by 0.3 eV on average, and was up to about 1 eV too narrow in ionic ones."}, "notes": ["Coordinates of k are in the reciprocal axes of the conventional cell."], "caution": "The crystal's structure or ground state is in some doubt; see the notes after the results.", "structure": {"cell": {"a": 6.833, "b": 11.81, "c": 6.717, "beta": 109.54}, "sites": [["Y", "2a", 0, 0, 0], ["Y", "2d", 0, 0.5, 0.5], ["Y", "4g", 0, 0.3304, 0], ["S", "4i", 0.2659, 0, 0.7594], ["S", "8j", 0.2489, 0.3387, 0.7602]], "relaxed_in": "r²SCAN+rVV10", "starting_structure": "a calculated one from the Alexandria database"}, "values": {"band_gap_eV": 2.54, "gap_type": "indirect", "valence_top_at": "Γ", "conduction_bottom_at": "zone-boundary point k = (0, 1, 0)", "least_direct_gap_eV": 2.89, "least_direct_gap_at": "zone-boundary point k = (0, 1, 0)", "band_gap_with_spin_orbit_eV": 2.53}, "measured": ["Measured on Y2S3 (monoclinic, P21/m): band gap 2.58 eV."], "ground_state": {"method": "r²SCAN+rVV10", "program": "dft", "energy_above_hull_meV_per_atom": 35, "band_gap_eV": 1.98, "magnetic_order": "none"}, "notes_on_the_results": {"notes": ["The gap with spin–orbit coupling is HSE06's, less the 0.01 eV that the coupling takes from the gap in r²SCAN on this structure.", "The remaining notes are on the crystal's structure and ground state.", "The crystal lies 35 meV per atom above another structure of this formula, one from the Materials Project in space group Pnma.", "Another structure of this formula, a measured one (COD 4030479) in space group P2_1/m, lies 25 meV per atom below the crystal."]}, "run_times": {"this_property": ["HSE06 single point with band energies (10 atoms, 36 k-points, bands at 3 k-points): 11 s on 16 vCPUs (AMD EPYC).", "r²SCAN single point, 2 runs (10 atoms): 7 s (36 k-points) and 17 s (180 k-points) on 4 vCPUs (Intel Xeon).", "r²SCAN single point with band energies, 2 runs (10 atoms, 36 k-points): 10 s (bands at 10 k-points) and 32 s (bands at 68 k-points) on 4 vCPUs (Intel Xeon).", "r²SCAN+SOC single point with band energies (10 atoms, 36 k-points, with a search for the band edges over many further k-points): 7 s on 16 vCPUs (AMD EPYC).", "Together these used 9.2 vCPU-minutes.", "Of these, the runs added for a study of the band edges with spin–orbit coupling (methods run: r²SCAN, r²SCAN+SOC) used 6.3 vCPU-minutes.", "A calculation may also rest on runs that weren't added for it."]}}